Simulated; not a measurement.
{"formula": "C18H12AuS12", "space_group": "P-1", "property": "Bader charges", "method": {"name": "r²SCAN+rVV10, with Bader's analysis of the density", "program": "our DFT code", "known_error": "In our tests on over 100 crystals, our DFT code's and VASP's mean charges of an element differed by 0.01 e in the median, and by about 0.3 e at most, in perchlorates, where our DFT code's match a calculation with all the electrons."}, "notes": ["Sites are numbered by element in the order of the structure's list, and are given only where an element's atoms differ by 0.05 e or more.", "A Bader charge is not an oxidation state: in a salt it's usually smaller, and in an alloy it also counts how the atoms share the space.", "Our own script averages the atoms' charges, and gives any maximum of the density on a bond between two like atoms of a non-metal or metalloid to those atoms.", "Electrons between the atoms, as in an electride, count as an atom's unless the density has a maximum there.", "The values leave out spin–orbit coupling.", "The remaining notes are on the crystal's structure and ground state.", "Without a U, r²SCAN+rVV10 can turn an insulating salt or complex with moments into a metal."], "caution": "The crystal's structure or ground state is in some doubt; see the notes after the results.", "structure": {"cell": {"a": 6.363, "b": 7.296, "c": 12.103, "alpha": 89.47, "beta": 83.35, "gamma": 76.66}, "sites": [["Au", "1a", 0, 0, 0], ["C", "2i", 0.107, 0.8848, 0.7442], ["C", "2i", 0.107, 0.4168, 0.8142], ["C", "2i", 0.2348, 0.4558, 0.9102], ["C", "2i", 0.2812, 0.3673, 0.7185], ["C", "2i", 0.3076, 0.8861, 0.7733], ["C", "2i", 0.3707, 0.7844, 0.566], ["C", "2i", 0.4608, 0.7259, 0.4602], ["C", "2i", 0.4794, 0.4217, 0.8642], ["C", "2i", 0.4798, 0.369, 0.7456], ["H", "2i", 0.0269, 0.3002, 0.8329], ["H", "2i", 0.0199, 0.4599, 0.2027], ["H", "2i", 0.1741, 0.6009, 0.9408], ["H", "2i", 0.2135, 0.3632, 0.9799], ["H", "2i", 0.4193, 0.6913, 0.0923], ["H", "2i", 0.4572, 0.4519, 0.128], ["S", "2i", 0.0933, 0.825, 0.6069], ["S", "2i", 0.1328, 0.0593, 0.1669], ["S", "2i", 0.261, 0.3089, 0.5825], ["S", "2i", 0.3035, 0.6879, 0.3577], ["S", "2i", 0.3568, 0.9421, 0.905], ["S", "2i", 0.4746, 0.1734, 0.3316]], "relaxed_in": "r²SCAN+rVV10", "starting_structure": "a measured one from the Crystallography Open Database"}, "values": {"mean_charges_e": {"Au": 0.35, "C": -0.17, "H": 0.04, "S": 0.19}, "charges_of_unlike_sites_e": {"C1": -0.32, "C2": 0.03, "C3": 0.01, "C4": -0.18, "C5": -0.31, "C6": -0.32, "C7": -0.3, "C8": 0.03, "C9": -0.18, "S1": 0.31, "S2": -0.03, "S3": 0.28, "S4": 0.28, "S5": -0.01, "S6": 0.3}, "mean_basin_volumes_Å3": {"Au": 21.7, "C": 9.4, "H": 6.1, "S": 23.3}}, "ground_state": {"method": "r²SCAN+rVV10", "program": "our DFT code", "energy_above_hull_meV_per_atom": 200, "magnetic_order": "ferromagnetic", "kind_of_order_is_decided_in_this_method": false}, "notes_on_the_results": {"notes": ["The remaining notes are on the crystal's structure and ground state.", "The magnetic order is undecided, since no order with opposed spins was tried. DFT often gives a metal weak moments that the real one lacks, so this one's may not be real.", "The ground state's Fermi level lies about 0.5 eV below a gap of about 1.1 eV, with 3 holes between them for every 43 atoms."]}, "run_times": {"this_property": ["Our DFT code, r²SCAN+rVV10 single point with Bader charges (43 atoms, 168 k-points, spin-polarised): 2.9 min on 16 vCPUs (AMD EPYC)."]}}